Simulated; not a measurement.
{"formula": "Cs3Ta2OCl10", "space_group": "I4/mmm", "property": "magnetic ground state among collinear orders", "method": {"name": "r²SCAN+rVV10", "program": "dft", "known_error": "On insulators without a U in our tests, it told rightly whether a magnet has a net moment or is an antiferromagnet in 124 of 135, missed measured ordered moments by 0.4 μB on average, and gave an order to 9 of 22 that really have none. Its competing phases and elements may have used any of our builds. Put on one zero, their energies agreed within 0.13 meV per atom in nine of ten, but about one magnetic run in fifty ended in another state."}, "notes": ["The moments are spins alone, and a site's is that within a sphere whose radius is about 0.4 of its atom's shortest bond.", "The values with spin–orbit coupling rest on a further run, with no atom moved and the spins started along c. All the others leave it out."], "caution": "Some of these results are doubtful; see the notes after them.", "structure": {"cell": {"a": 7.372, "c": 17.832}, "sites": [["Cs", "2a", 0, 0, 0], ["Cs", "4d", 0, 0.5, 0.25], ["Ta", "4e", 0, 0, 0.3944], ["O", "2b", 0, 0, 0.5], ["Cl", "4e", 0, 0, 0.2549], ["Cl", "16m", 0.2296, 0.2296, 0.3886]], "relaxed_in": "r²SCAN+rVV10", "starting_structure": "a calculated one, made by putting other elements into a structure from the Materials Project or the Crystallography Open Database and relaxing it with the learned potential PET-OMat"}, "values": {"magnetic_order": "ferromagnetic", "kind_of_order_is_decided_in_this_method": false, "net_moment_μB_per_formula_unit": 1.0, "magnetisation_T": 0.024, "site_moments_μB": {"Ta": 0.18, "O": -0.05}, "with_spin_orbit": {"sizes_of_spin_moments_μB": {"Ta": 0.17}, "net_spin_moment_μB_per_formula_unit": 0.95}, "without_it_on_the_same_k_points": {"sizes_of_spin_moments_μB": {"Ta": 0.18}, "net_spin_moment_μB_per_formula_unit": 1.0}, "list_of_orders_from_another_structure_or_filling": [{"order": "parallel spins", "energy_meV_per_magnetic_atom": 0}, {"order": "spins opposed in none of the Ta–Ta pairs at 3.77 Å and half at 7.33 Å", "energy_meV_per_magnetic_atom": 0.1}, {"order": "spins opposed in none of the Ta–Ta pairs at 3.77 Å and all at 7.33 Å", "energy_meV_per_magnetic_atom": 0.5}, {"order": "spins opposed in all of the Ta–Ta pairs at 3.77 Å and none at 7.33 Å", "energy_meV_per_magnetic_atom": 33}]}, "ground_state": {"method": "r²SCAN+rVV10", "program": "dft", "energy_above_hull_meV_per_atom": 1}, "notes_on_the_results": {"notes": ["By their coarse meshes of k-points, the list's energies can be several meV off.", "The runs in the list of orders had another structure, spin state or filling of the orbitals than the ground state, so their energies don't measure the coupling of its spins.", "The magnetic order is undecided, since the lowest states are too close to rank with confidence. One of them has opposed spins and no net moment, and the values are for another. The pairs that O bridges at over 140° are Ta–O–Ta at 3.77 Å (180°).", "This is the lowest state found from 19 collinear starts. The list's distances and energies, per Ta, are from rougher runs with fewer k-points, on one structure close to the final one. With the two compared states relaxed and with the full k-points, the best other state lies 0.1 meV per Ta higher. The list leaves out further states, from +34 up.", "Parallel spins gain 33 meV per Ta on leaving the crystal's symmetry, under which the electrons share a degenerate level's orbitals equally. That comes from filling some of those orbitals rather than others, together with the distortion, and mostly from the filling if the atoms hardly move.", "In r²SCAN+rVV10, a gap as narrow as this crystal's is often half the real one, or less."]}}